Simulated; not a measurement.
{"material": "amorphous SiO₂/largely crystalline HfO₂ with an oxide layer of 75% Gd and 25% B", "family": "dipole layers between amorphous silica and largely crystalline hafnia", "design": {"dopant": "B", "codopant": "Gd", "share": 75}, "added_cations_1e14_per_cm2": {"B": 1.81, "Gd": 5.44}, "method": "Learned potentials made this structure. NEP89 quenched the two films, and PET-MAD relaxed them, and then, with every mass set to 25 u, melted the middle of the stack at 5000 K, held it at 3200 K for 4.5 ps, cooled it to 1400 K in 9 ps and then to 100 K, and relaxed it. r²SCAN in VASP at 420 eV (PAW, Γ point, dipole correction) then relaxed it for up to 12 steps, towards 0.12 eV/Å. Atoms tagged 0 stayed where the potentials put them, and those tagged 2 moved as one body. A threshold shift is the vacuum step of a blank, which is the same stack with a layer of HfO₂, less this stack's. The learned potential is poor for open 4f shells, so it melted Y in place of Gd, and only the DFT relaxation tells the two apart. There Gd is trivalent, with its 4f electrons held in the core, so their levels are left out of the gap. Our DFT code has no PAW file of Eu, Gd or Yb with 4f in the core, so VASP calculated these cells. The undoped ones are our DFT code's.", "check_against_measurements": {"summary": "This method missed its check against measured shifts twice. At first, against the stack with no layer, only three of La, Al, Y, Mg and Sc had the right sign, where four were asked. The blank was brought in after that, and Ti, Ta, Sr and three lanthanides were tried, the last with Y standing in for them in the melt. Differences between layers were then 0.32 V off (root mean square), where 0.25 was allowed and predicting no change gives 0.44. Against the blank, ten of the 11 shifts were too negative, and two of the three measured as positive weren't reproduced. The most negative shift was about twice the largest reported for it, and for the four new elements with negative measured shifts, differences were no better than predicting none. So the check supports a large change's direction, and not its size. Most measured doses are unknown, and two values are inferred from abstracts. The other elements, and the gap, thickness and energy, are unchecked.", "properties": {"threshold shift": {"bar": "missed, with differences between layers 0.32 V off, where 0.25 was allowed and predicting no change gives 0.44, and two of three measured positive shifts not reproduced", "least_change_taken_as_resolved": "0.75 V"}}}, "limits": "There is no silicon channel, gate metal or fixed charge, and the layer was put at the interface by hand. The potentials have no explicit long-range electrostatics. PET-MAD's energies favour large dipoles more than r²SCAN's do, so it probably exaggerates differences between layers. The slab's free faces can set its gap. The melt's height is fixed by an assumed volume for each oxide, which the added thickness mostly repeats.", "zero_of_the_shifts": "The blank only adds HfO₂ to HfO₂, which should shift nothing, yet its vacuum step lies 0.26 ± 0.05 V from that of the stack with no layer, for an unknown cause. So the zero of these shifts is unsure by about that much, and those from the blank were mostly more negative than the measured ones.", "cells": 128, "threshold_shift_V": {"mean": -0.361, "standard_error": 0.087}, "added_thickness_angstrom": {"mean": 2.527, "standard_error": 0.026}, "slab_gap_r2SCAN_plus_HSE06_opening_eV": {"mean": 4.929, "standard_error": 0.052}, "energy_per_cation_from_crystalline_oxide_eV": {"mean": -0.14, "standard_error": 0.028}, "single_cells_shifts_V": [-0.07, -1.16, -0.99, -1.54, -0.33, 0.27, -0.37, -0.19, -1.41, -0.42, -0.12, 1.78, -0.08, -0.32, -1.15, -1.01, -1.38, -1.77, 1.77, -0.52, -1.32, 0.03, 0.41, 0.32, -0.34, 0.77, -1.13, -1.57, -0.75, -0.25, 0.3, -2.79, -0.74, 0.51, 0.81, -1.67, -0.28, 0.94, 0.1, -0.91, -0.69, -0.24, -0.49, 0.13, -0.58, -0.82, 0.8, 1.58, -1.21, 0.24, -0.76, 0.38, -1.71, -0.34, 0.24, -0.19, -1.64, -1.36, 0.91, 1.61, 0.2, -1.16, 0.33, -0.5, -0.5, -0.82, -0.59, 0.41, -1.87, -0.16, 1.32, 1.14, 2.59, -0.26, -0.34, -1.06, -0.71, -1.65, -0.04, -0.92, -0.44, -1.31, -1.92, -2.12, 0.56, -0.95, -2.65, 0.98, -0.26, -0.32, -0.84, 0.35, 2.27, 0.25, -0.86, 1.38, -0.15, 0.22, -0.92, -1.98, 0.01, -1.0, -1.16, 0.02, 0.48, -0.1, 0.08, -0.37, 0.82, -1.84, -0.25, -1.6, -1.57, 0.49, -1.4, 0.86, -1.51, 0.24, -0.61, 0.47, -1.38, -0.28, 1.25, -0.09, -1.36, -0.43, -1.32, -0.59], "report": "Means over 128 cells, each ± its standard error. Learned potentials melted, quenched and relaxed them, and r²SCAN relaxed their middles further.\nThreshold shift from the blank: −0.36 ± 0.09 V. Single cells scatter by 0.99 V, with quartiles of −1.08, −0.34 and +0.24 V.\nThat is a dipole of −0.13 ± 0.03 D for each added cation, counted positive where the hafnia's side is positive.\nFrom the stack with no layer, the shift would be −0.10 ± 0.09 V. The check against measurements didn't settle which zero is better.\nFormal ionic charges on the same atoms, with no electronic screening, would give −0.04 ± 0.34 V from the blank.\nNo measured shift was compared for B.\nMeasured with Gd alone, in other stacks: about −0.35 V from a cap of unknown dose, though +0.11 V without the gate's silicon overlayer (Caraveo-Frescas et al., Applied Physics Letters, 2012).\nB: effective coordination number 3.0, with B–O bonds of 1.38 Å. Of its oxygens, 20% also bind Si and 54% Hf. Its depths have a standard deviation of 1.6 Å.\nGd: effective coordination number 5.2, with Gd–O bonds of 2.28 Å. Of its oxygens, 41% also bind Si and 59% Hf. Its depths have a standard deviation of 1.8 Å.\nAgainst the stack with no layer, Si–O–Si bridges change by −1.5 ± 0.2 a cell, and oxygens on just one Si by +3.2 ± 0.3. Against the blank, whose HfO₂ itself opens about two bridges, they change by +0.5 ± 0.2 and −0.9 ± 0.3.\nThickness added to the stack with no layer: +2.53 ± 0.03 Å. The melt was held 2.59 Å taller, by an assumed 35.8 Å³ for each added cation with its oxygen, so this thickness mostly repeats an input.\nGap of the whole slab: 4.93 ± 0.05 eV, against 5.09 in the blank. It is r²SCAN's mean of 3.92 eV, plus the 1.01 eV that HSE06 adds in 4 of the cells.\nIn r²SCAN the highest filled state lies 93% on O, with 26% in the two unmelted outer layers. In r²SCAN the lowest empty state lies 63% on Hf, 21% on O, 10% on Gd, 6% on Si, with 63% in the two unmelted outer layers. A state's shares are of its weight inside VASP's PAW spheres, and another division would give other shares.\nEnergy to take in a cation from B₂O₃ (space group 152, relaxed in r²SCAN in VASP) and Gd₂O₃ (space group 206, relaxed in r²SCAN in VASP): −0.14 ± 0.03 eV. It includes what the fast quench leaves in the glass.\nThe learned potential is poor for open 4f shells, so it melted Y in place of Gd, and only the DFT relaxation tells the two apart. The undoped ones are our DFT code's.\nr²SCAN's root mean square force on the melted atoms was 0.30 eV/Å before it relaxed them. The largest force left in a cell has a median of 0.18 eV/Å, and is at most 1.57.", "run_times": ["melt and quench of 2 cells with the learned potential PET-MAD, 64 runs (164 atoms): 2,567 to 9,556 s each on 4 vCPUs (AMD EPYC, Intel Xeon).", "r²SCAN relaxation in VASP, 128 runs (164 atoms): 756 to 5,720 s each on 16 vCPUs (AMD EPYC, Intel Xeon).", "HSE06 single point in VASP, 4 runs (164 atoms): 1,456 to 2,248 s each on 16 vCPUs (AMD EPYC, Intel Xeon)."]}